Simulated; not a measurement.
{"formula": "BiAl2S4", "space_group": "P4/nnc", "property": "point defect", "of": {"defect": "Br on S's site"}, "method": {"name": "HSE06 supercell at one k-point, with the atoms held where r²SCAN left them after a search in PBEsol, and corrected for its size", "program": "VASP 6.6.1, with our DFT code for the band gap and the permittivities, and pydefect 0.10.1 for the correction", "known_error": "Twenty donors' levels were 0.13 eV from measured ones on average, but the eight deeper than 0.1 eV were 0.3 off and the worst 1.2."}, "notes": ["Charges from +1 to −1 were calculated, in a supercell of 56 atoms whose images lie 10.8 Å apart. There, at one mean-value k-point, away from Γ, VASP relaxed ten defect structures with PBEsol, and then, with r²SCAN, the best at each charge that the defect held. A relaxation stops, often at its first step in the second functional, once it is predicted to gain under 4 meV more in the first or 8 meV in the second, and that gain is counted. One that runs out of steps may have up to 50 meV left. The size correction (after Kumagai and Oba) uses a static permittivity of 7.6 to 15.8 by axis.", "Only the nearest neighbours are listed, so longer bonds may be left out.", "In such a compound of Bi, HSE06's gap may be too wide as well as too narrow, and the levels' depths err with it.", "The remaining notes are on the crystal's structure and ground state.", "Without spin–orbit coupling, the gap in r²SCAN of a compound of Pb, Bi or Po can be far wider than the real one, as it is in PbTe and Bi₂Te₃.", "With spin–orbit coupling a gap in r²SCAN is usually too narrow, so it needn't be nearer the real one than the gap without."], "values": {"host_band_gap_eV": 3.38, "stable_charges": [1, -1], "transition_levels": [{"charges": "+1/-1", "above_valence_band_eV": 2.52, "below_conduction_band_eV": 0.85}]}, "structure": {"origin_choice": 2, "cell": {"a": 7.621, "c": 11.944}, "sites": [["Bi", "4e", 0.25, 0.25, 0.1188], ["Al", "4c", 0.25, 0.75, 0.75], ["Al", "4d", 0.25, 0.75, 0], ["S", "16k", 0.0895, 0.5944, 0.6251]], "relaxed_in": "r²SCAN", "starting_structure": "a calculated one from the Materials Project"}, "ground_state": {"method": "r²SCAN", "program": "our DFT code", "energy_above_hull_meV_per_atom": 0, "magnetic_order": "none"}, "notes_on_the_results": {"notes": ["VASP then ran HSE06 on four of the defect's structures and on the perfect cell, with the atoms held. Those are the states that were stable in r²SCAN or might become so, and the hybrid hasn't tested any other charge. The valence-band top is the perfect cell's highest level, moved by r²SCAN's step from its k-point to the true top, and the gap of 3.4 eV is HSE06's by our DFT code. These values leave out spin–orbit coupling, which narrows the ground state's gap by 0.96 eV.", "As the Fermi level rises through the gap, the defect's charge goes from +1 to −1. (+1/−1) lies 2.52 eV above the valence-band top and 0.85 eV below the conduction-band bottom. It takes more than one electron at once (negative U), and there the charge 0 lies 0.10 eV higher.", "Counting from the valence-band top, the study from r²SCAN's energies, in the same gap, has (+1/0) at 2.31 eV; (0/−1) unsettled at 2.80 eV. That study's energy at a charge of 0 isn't plain r²SCAN's, whose self-interaction tends to spread a carrier. The trapped electron's energy is taken from its orbital, as calculated in the same structure without that carrier.", "At a charge of +1, it has 2 Al at 2.48 Å, where S had 2 Al at 2.27 Å. At a charge of −1, it has 2 Al at 2.38 to 2.84 Å, where S had 2 Al at 2.27 Å, and lies 1.3 Å off the site.", "With self-interaction taken out, the study in r²SCAN traps an electron 1.07 eV from the conduction-band bottom, at a charge of 0. Methods can differ by half an eV or more on such a carrier, even on one structure."]}, "run_times": {"this_property": ["Our DFT code, r²SCAN single point (28 atoms, 18 k-points): 14 s on 4 vCPUs (AMD EPYC).", "Our DFT code, HSE06 single point with band energies (28 atoms, 18 k-points, bands at 4 k-points): 2.2 min on 32 vCPUs (AMD EPYC).", "Our DFT code, r²SCAN single point with band energies (28 atoms, 32 k-points, bands at 4 k-points): 23 s on 4 vCPUs (AMD EPYC).", "Our DFT code, r²SCAN DFPT Γ-point phonons, permittivity and Born charges with their ground state (28 atoms, 18 k-points, further k-points of its own for the field's response): 62 s on 16 vCPUs (AMD EPYC).", "pydefect, finite-size charge corrections, 25 runs: 2 to 4 s each on 4 vCPUs, summing to 68 s.", "Its runs, timed or not, include those on the perfect crystal, and the semilocal search for the defect's structures."]}}